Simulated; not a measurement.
{"formula": "Y4TlIn3", "space_group": "P4/mmm", "property": "Bader charges", "method": {"name": "r²SCAN, with Bader's analysis of the density", "program": "our DFT code", "known_error": "In our tests on over 100 crystals, our DFT code's and VASP's mean charges of an element differed by 0.01 e in the median, and by about 0.3 e at most, in perchlorates, where our DFT code's match a calculation with all the electrons."}, "notes": ["A Bader charge is not an oxidation state: in a salt it's usually smaller, and in an alloy it also counts how the atoms share the space.", "Our own script averages the atoms' charges, and gives any maximum of the density on a bond between two like atoms of a non-metal or metalloid to those atoms.", "Electrons between the atoms, as in an electride, count as an atom's unless the density has a maximum there.", "The values leave out spin–orbit coupling."], "values": {"mean_charges_e": {"Y": 1.42, "Tl": -1.43, "In": -1.41}, "mean_basin_volumes_Å3": {"Y": 18.6, "Tl": 35.1, "In": 34.5}}, "structure": {"cell": {"a": 3.736, "c": 15.271}, "sites": [["Y", "2g", 0, 0, 0.1265], ["Y", "2g", 0, 0, 0.3759], ["Tl", "1c", 0.5, 0.5, 0], ["In", "1d", 0.5, 0.5, 0.5], ["In", "2h", 0.5, 0.5, 0.251]], "relaxed_in": "r²SCAN", "starting_structure": "a calculated one from the Alexandria database"}, "ground_state": {"method": "r²SCAN", "program": "our DFT code", "energy_above_hull_meV_per_atom": 25, "magnetic_order": "none"}, "run_times": {"this_property": ["Our DFT code, r²SCAN single point with Bader charges (8 atoms, 400 k-points): 28 s on 4 vCPUs (Intel Xeon)."]}}